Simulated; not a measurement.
{"subject": "a clean grain boundary", "material": "Al2O3 (corundum)", "boundary": "(02-21) twin boundary", "method": "Plane-wave PAW DFT in our DFT code, at 0 K, without vibrations or spin–orbit coupling. The cell is a periodic bicrystal of 150 atoms, with two equivalent boundaries about 16 Å apart. r²SCAN relaxed its atoms (to 0.01 eV/Å, from a shaken start in place of the program's test for saddles) and its third vector, with the other two held at r²SCAN's bulk lattice. The boundary's energy is the bicrystal's excess over the perfect crystal, on the same k-points in the plane. The work of separation is the energy to part one boundary into two faces in the same repeat, so it has no plastic work and no larger reconstruction. The faces are as the cut leaves them, and may keep part of the boundary. r²SCAN relaxed the faces on a coarser mesh, and their energy is on the bicrystal's. The values in HSE06 and PBEsol are single points on r²SCAN's structures, scaled evenly to each method's own bulk volume. The bicrystal's mesh has 12 k-points (7 in HSE06), a Gaussian smearing of 0.01 eV is extrapolated to none, and the smooth cutoff's middle is 540 eV in r²SCAN, 510 eV in HSE06 and 510 eV in PBEsol. The search for lower electronic states was on for these energies.", "search": "Potentials only proposed the structures. 1,355 trials, many with annealing, varied the grains' slide and the boundary's number of atoms, in one coincidence cell alone, at the crystal's own composition. Most ran on the learned potential NEP89, and the learned potential PET-MAD ranked the best. The first two searches, which were independent, ended on the same energy. r²SCAN relaxed 3 candidates, and this is the lowest that ended soundly, or the simplest within 0.003 J/m² plus 0.7% of it. The cut is the weakest that the potential found among 37 flat and wavy ones.", "lab_check": "Too few measurements could be compared to pass or fail our energies of oxides' boundaries. The mean error of r²SCAN was 0.83 J/m² for 2 loosely measured polycrystals, MgO and Al₂O₃ (45% of their size). Two or three ordered boundaries stood for each.", "our_tests": "These are of samples from all our crystals. Of 62 boundaries searched again, about three times as long and from other seeds, 4 fell by 3 to 5% in energy and no other by over 1%. In 30, grains 1.7 times as thick changed the energy by 1.3% on average (at most 6.5%), and the excess volume by 0.03 Å (10% of its mean). Relaxing 13 again, with no symmetry and the program's own tolerances and test for saddles, left 12 within 0.5%, while one grain of the other transformed. On six, VASP's r²SCAN was within 3% of our DFT code's in the work of separation, and in the energy within 4%, or 0.003 J/m² for a twin of 0.02.", "doubts": ["Its work of separation is an upper bound, as a larger repeat or a further search may find a weaker cut."], "geometry": {"relation": "The upper grain is the lower one turned by 180° about the boundary's normal.", "disorientation_deg": 62, "lower_grain's_directions": {"x": "[2-1-10]", "y": "[01-1-4]"}, "r²SCAN_lattice_constants_A": [4.759, 4.759, 12.995], "space_group": "R-3c", "in_series": ["twins by 180° about the boundary's normal"]}, "boundary_energy_J_m2": {"r²SCAN": 1.763, "HSE06": 1.702, "PBEsol": 1.692}, "work_of_separation_J_m2": {"r²SCAN": 2.89, "HSE06": 2.69, "PBEsol": 2.77}, "agreement": "The methods agree on the sign of the boundary's energy, and span 4% of r²SCAN's value. The methods agree on the sign of the work of separation, and span 7% of r²SCAN's value.", "r²SCAN_plain_faces": {"about": "r²SCAN relaxed the perfect crystal's slab, 14 Å thick or more and in its smallest repeat, at the flat cut on this plane that the potential found weakest. Where the grains' planes differ, it's the mean of their two slabs. Those faces may be polar, and then lie far above the reconstructed ones that a real crystal would have. The work to those faces is the work of that cleaving less the boundary's energy.", "work_of_cleaving_the_perfect_crystal_J_m2": 4.65, "work_of_separation_to_those_faces_J_m2": 2.89}, "r²SCAN_form": {"about": "A bond joins unlike atoms within 2.46 Å, so any between like atoms go uncounted. An atom is disturbed if its nearest shells, of twelve or more atoms, lie, as a root mean square, over a tenth of the shortest bond from their places in either grain. A hole's radius is the distance from its middle to the nearest nucleus. Counts are for one boundary.", "excess_volume_A3_per_A2": 0.49, "repeat_in_coincidence_cells": 1, "repeat's_area_A2": 41.7, "the_boundary's_plane_is": "a glide plane", "disturbed_atoms_per_nm2": 57.5, "net_bonds_missing_per_nm2": 4.8, "bonds_cut_in_separation_per_nm2": 19.2, "shortest_distances_A": {"bicrystal": {"Al–Al": 2.6, "Al–O": 1.76, "O–O": 2.45}, "bulk": {"Al–Al": 2.65, "Al–O": 1.86, "O–O": 2.53}}, "roomiest_hole's_radius_A": {"bicrystal": 2.16, "bulk": 1.93}}, "r²SCAN_sites": {"about": "The 12 most disturbed of the boundary's unlike sites, and then the bulk's.", "columns": ["element", "height_over_the_boundary_A", "in_each_repeat", "bonds", "shortest_bond_A", "mean_bond_A", "voronoi_volume_A3", "bader_charge_e"], "rows": [["Al", 1.76, 2, 5, 1.76, 1.85, 9.2, 2.59], ["O", 0.7, 2, 4, 1.8, 1.86, 9.3, -1.74], ["O", 0.71, 2, 3, 1.8, 1.83, 12.2, -1.72], ["Al", 0.76, 2, 6, 1.8, 1.89, 6.8, 2.59], ["O", 1.6, 2, 3, 1.76, 1.85, 13.0, -1.7], ["Al", 2.23, 2, 6, 1.85, 1.97, 7.8, 2.6], ["O", 1.91, 2, 4, 1.8, 1.9, 9.3, -1.73], ["Al", 0.8, 2, 6, 1.8, 1.97, 7.9, 2.59], ["O", 0.66, 2, 5, 1.89, 2.05, 9.3, -1.74], ["Al", 2.08, 2, 6, 1.79, 1.91, 7.2, 2.59], ["O", 1.98, 2, 4, 1.85, 1.9, 9.3, -1.74], ["O", 2.72, 2, 4, 1.81, 1.9, 9.6, -1.74], ["Al", "bulk", null, 6, 1.86, 1.91, 7.2, 2.6], ["O", "bulk", null, 4, 1.86, 1.91, 9.4, -1.73]]}, "band_edges_eV": {"about": "The bicrystal's levels are of its sampled k-points alone, which can miss their extremes by tenths of an eV, and a level within about 0.05 eV of an edge can't be told from it. The grains' edges are the perfect crystal's, aligned by the potentials at the atoms in their middles, and where the grains differ, the edge nearer to midgap is taken, and their offset alone narrows the cell's gap. A level beyond its edge, or a gap wider than the crystal's, comes from that sampling or the thin grains, and means only that no level was found in the gap there.", "r²SCAN": {"gap": 5.79, "the_perfect_crystal's_gap": 7.15, "highest_filled_level_over_the_valence_edge": 0.31, "lowest_empty_level_over_the_conduction_edge": -1.04}, "HSE06": {"gap": 6.89, "the_perfect_crystal's_gap": 8.16, "highest_filled_level_over_the_valence_edge": 0.26, "lowest_empty_level_over_the_conduction_edge": -0.99}, "PBEsol": {"gap": 4.93, "the_perfect_crystal's_gap": 6.04, "highest_filled_level_over_the_valence_edge": 0.3, "lowest_empty_level_over_the_conduction_edge": -0.79}}, "r²SCAN_other_forms": [{"repeat_in_coincidence_cells": 1, "boundary_energy_J_m2": 1.974, "excess_volume_A3_per_A2": 0.5}, {"repeat_in_coincidence_cells": 1, "boundary_energy_J_m2": 2.143, "excess_volume_A3_per_A2": 1.0}], "r²SCAN_structure": {"about": "The relaxed bicrystal, in Cartesian Å. One boundary lies at z = 15.77, and the other at about 1.", "cell": [[4.759, 0.0, 0.0], [-2.38, 8.772, 0.0], [-2.379, 4.051, 31.516]], "atoms": ["Al -0.05 5.39 0.23", "Al 0.02 8.08 0.27", "O 1.58 4.63 0.32", "O 4.06 0.09 0.33", "O -1.46 6.84 0.36", "O 0.92 6.84 1.69", "O -0.70 8.86 1.73", "O -0.80 4.63 1.73", "Al 2.40 8.08 1.79", "Al 2.33 5.39 1.83", "O 0.77 2.37 2.64", "Al 2.29 1.49 2.79", "O 1.43 9.07 2.94", "O -1.66 6.87 3.00", "Al 0.00 7.68 3.11", "Al -0.05 3.91 3.26", "O 1.59 4.79 3.42", "O 3.29 2.64 3.75", "Al 0.01 1.38 4.10", "O -0.75 9.18 4.16", "Al 2.38 6.21 4.59", "O 0.74 7.07 4.62", "O -0.94 4.93 4.72", "Al 2.36 3.63 5.02", "O 0.74 2.76 5.13", "O 1.64 9.46 5.66", "Al 0.01 8.58 5.72", "O -1.46 7.26 5.84", "Al -0.02 5.93 6.01", "O 1.65 5.11 6.03", "O 3.11 3.03 6.64", "Al 0.00 2.18 6.70", "O -0.92 9.62 6.92", "Al -2.38 8.32 7.08", "O 0.74 7.46 7.09", "O -0.73 5.36 7.63", "Al 2.38 4.51 7.66", "O 0.93 3.22 7.92", "Al 2.38 1.91 8.12", "O 4.03 1.07 8.14", "O -1.65 7.71 8.66", "Al 0.00 6.86 8.67", "O 1.45 5.56 8.88", "Al 0.00 4.26 9.14", "O 3.11 3.42 9.16", "O 1.64 1.31 9.71", "Al -2.38 9.23 9.72", "O 0.92 7.93 9.88", "Al 2.38 6.59 10.10", "O -0.73 5.74 10.16", "O 0.73 3.67 10.77", "Al 2.40 2.84 10.79", "O 3.84 1.52 10.95", "Al -0.01 8.96 11.08", "O -1.64 8.09 11.14", "O 1.63 6.01 11.67", "Al 0.02 5.15 11.78", "O -1.44 3.85 12.08", "O 1.64 1.71 12.18", "Al 0.00 2.56 12.21", "O 0.75 8.37 12.64", "Al -2.39 7.39 12.70", "O -0.91 6.13 13.05", "O 0.79 3.98 13.38", "Al 2.43 4.86 13.54", "Al 0.00 9.86 13.69", "O -0.72 1.90 13.79", "O -1.43 8.47 13.86", "Al 0.09 7.28 14.01", "O 1.61 6.40 14.16", "Al 0.05 3.39 14.97", "Al -2.40 9.46 15.01", "O -1.58 4.14 15.06", "O 0.70 8.68 15.07", "O -0.92 10.71 15.11", "O -3.30 10.71 16.43", "O -1.68 8.68 16.47", "O 0.79 4.14 16.48", "Al -0.02 9.46 16.53", "Al 2.43 3.38 16.57", "O -0.77 6.40 17.37", "Al -2.29 7.28 17.53", "O 0.95 8.47 17.68", "O -0.72 10.67 17.75", "Al -2.38 9.86 17.85", "Al 0.05 4.86 18.00", "O -1.59 3.98 18.16", "O 1.47 6.12 18.49", "Al -0.01 7.39 18.84", "O -1.63 8.36 18.90", "Al 2.38 2.56 19.33", "O -3.12 10.47 19.36", "O 0.94 3.84 19.46", "Al 2.40 5.14 19.75", "O -0.74 6.00 19.86", "O 0.74 8.08 20.40", "Al -2.39 8.96 20.46", "O -0.92 10.28 20.59", "Al 0.02 2.84 20.76", "O -1.65 3.66 20.77", "O 1.65 5.74 21.37", "Al 0.00 6.59 21.43", "O -1.45 7.92 21.66", "Al 0.00 9.22 21.83", "O -3.11 10.07 21.84", "O 0.73 3.41 22.38", "Al 2.38 4.25 22.40", "O -0.93 5.55 22.64", "Al -2.38 6.86 22.85", "O 0.73 7.71 22.87", "O -0.73 9.82 23.43", "Al -2.38 10.67 23.44", "O -1.46 3.20 23.63", "Al 0.00 4.51 23.85", "O 1.65 5.36 23.87", "O -1.65 7.46 24.45", "Al 0.00 8.31 24.46", "O -3.30 9.62 24.68", "Al 0.00 10.93 24.88", "O -1.65 11.77 24.88", "O -0.73 5.11 25.44", "Al -2.38 5.96 25.47", "O 0.93 7.27 25.68", "Al -2.38 8.57 25.91", "O -0.73 9.42 25.94", "O -4.03 11.52 26.47", "Al 0.00 3.60 26.49", "O 1.45 4.90 26.66", "Al 0.00 6.24 26.89", "O -1.65 7.08 26.95", "O -3.11 9.17 27.54", "Al -0.02 9.98 27.56", "O -1.46 11.31 27.72", "Al 2.39 3.87 27.85", "O -0.74 4.74 27.92", "O 0.74 6.82 28.45", "Al -2.40 7.68 28.56", "O -0.94 8.98 28.85", "O -4.02 11.12 28.95", "Al -2.38 10.27 28.98", "O 1.63 4.46 29.41", "Al 0.01 5.43 29.48", "O -1.47 6.70 29.83", "O -3.17 8.84 30.15", "Al -0.04 7.96 30.31", "Al 0.00 11.74 30.46", "O -1.66 10.92 30.56", "O -0.95 4.35 30.63", "Al -2.47 5.54 30.78", "O 0.77 6.42 30.94"]}, "run_times": ["search for the boundary's low forms, on the learned potential NEP89 (in LAMMPS) and the learned potential PET-MAD, 2 runs: 872 to 1,581 s each on 16 vCPUs (AMD EPYC, Intel Xeon).", "r²SCAN relaxation of the bulk, in our DFT code (10 atoms): 10 s on 16 vCPUs (AMD EPYC).", "r²SCAN relaxation of one form of the boundary, with single points of it and of the perfect crystal, in our DFT code, 3 runs (150 to 170 atoms): 213 to 258 s each on 16 vCPUs (AMD EPYC, Intel Xeon).", "r²SCAN single points of the bicrystal and the perfect crystal, in our DFT code, 2 runs (150 to 160 atoms): 173 to 285 s each on 16 vCPUs (AMD EPYC, Intel Xeon).", "search for the weakest cut, on the learned potential PET-MAD (150 atoms): 167 s on 16 vCPUs (AMD EPYC).", "r²SCAN relaxation and single point of the cleaved cell, in our DFT code (150 atoms): 212 s on 32 vCPUs (Intel Xeon).", "HSE06 relaxation of the bulk, in our DFT code (10 atoms): 80 s on 16 vCPUs (AMD EPYC).", "HSE06 single points of the bicrystal and the perfect crystal, in our DFT code (150 atoms): 50 s on one H100.", "HSE06 single point of the cleaved cell, in our DFT code (150 atoms): 41 s on one H100.", "PBEsol relaxation of the bulk, in our DFT code (10 atoms): 12 s on 16 vCPUs (AMD EPYC).", "PBEsol single points of the bicrystal and the perfect crystal, in our DFT code (150 atoms): 211 s on 16 vCPUs (Intel Xeon).", "PBEsol single point of the cleaved cell, in our DFT code (150 atoms): 88 s on 32 vCPUs (Intel Xeon).", "r²SCAN single points of the bicrystal and the perfect crystal, in our DFT code (170 atoms): 325 s on 32 vCPUs (Intel Xeon).", "search for the perfect crystal's weakest flat cut, on the learned potential PET-MAD (70 atoms): 82 s on 8 vCPUs (AMD EPYC).", "r²SCAN relaxation and single point of the cleaved cell, in our DFT code (70 atoms): 76 s on 16 vCPUs (AMD EPYC)."]}